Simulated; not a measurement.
{"material": "amorphous Al₅₀Ge₅₀ oxide", "nominal_atomic_percent": {"Al": 18.18, "Ge": 18.18, "O": 63.64}, "how_its_cells_were_made": "The learned potential PET-MAD-S 1.6 cooled 6 melts of about 99 atoms (starting temperature 3200 to 3900 K) at 71 to 87 K/ps, with its pressure corrected to DFT's, to 45% of their starting temperature, and then to 300 K in a few ps. VASP, in r²SCAN+rVV10 without spin, then relaxed each glass's atoms and volume at 0 K. Springs kept the hot anions from pairing. So fast a quench leaves more disorder than a real glass has, and the composition may really crystallise or unmix.", "cell": "Number 5 of 6. One cell's values scatter about the glass's.", "atoms_in_the_cell": {"Al": 18, "Ge": 18, "O": 63}, "structure": {"method": "A learned potential's quench, last relaxed in r²SCAN+rVV10 by our DFT code.", "cubic_cell_side_angstrom": 10.624, "positions_angstrom": {"Al": [[0.51, 9.75, 8.63], [6.26, 1.19, 5.3], [5.75, 0.2, 8.21], [4.56, 3.09, 7.13], [1.8, 4.63, 3.59], [4.57, 1.4, 2.95], [5.39, 6.8, 3.0], [8.02, 5.84, 5.91], [6.48, 8.78, 6.59], [4.71, 6.47, 6.06], [0.99, 6.84, 8.89], [7.6, 3.62, 0.58], [4.24, 9.28, 4.53], [6.02, 7.85, 9.49], [5.66, 4.09, 4.49], [2.42, 7.66, 3.41], [4.67, 2.79, 10.0], [9.33, 3.36, 6.67]], "Ge": [[10.45, 6.68, 4.82], [2.61, 8.17, 6.71], [1.87, 2.42, 1.67], [9.76, 1.4, 0.34], [3.65, 5.69, 8.69], [8.69, 0.68, 8.22], [8.31, 3.26, 3.83], [6.62, 4.94, 8.3], [9.37, 10.3, 2.94], [8.71, 6.38, 10.12], [2.12, 8.33, 0.31], [4.52, 4.22, 1.71], [1.63, 4.01, 6.93], [4.58, 10.26, 0.37], [2.77, 0.81, 7.04], [9.28, 9.18, 5.8], [1.72, 0.39, 4.07], [8.42, 7.35, 2.5]], "O": [[1.86, 0.16, 8.32], [10.15, 6.06, 9.3], [2.47, 9.48, 3.92], [5.76, 3.31, 8.48], [2.85, 9.91, 0.36], [6.44, 6.2, 6.83], [0.87, 1.56, 0.56], [5.03, 5.73, 4.46], [4.54, 1.15, 7.24], [0.93, 3.48, 2.61], [1.08, 6.28, 3.7], [7.34, 4.6, 4.62], [8.8, 0.64, 1.61], [5.58, 5.61, 1.74], [8.55, 1.84, 7.0], [6.67, 10.56, 6.48], [5.5, 2.82, 5.69], [3.49, 2.72, 0.99], [9.86, 5.86, 6.2], [8.31, 3.66, 2.17], [0.19, 3.34, 7.52], [9.7, 9.95, 7.35], [4.26, 4.89, 7.03], [8.05, 4.51, 7.25], [9.53, 8.7, 2.3], [8.75, 2.61, 10.31], [1.12, 8.17, 7.61], [9.64, 3.33, 4.92], [8.88, 6.57, 4.03], [6.82, 7.79, 2.84], [5.31, 8.19, 5.47], [3.32, 9.73, 6.31], [8.89, 6.27, 1.23], [3.14, 5.0, 2.53], [8.05, 8.02, 6.24], [0.25, 0.52, 3.22], [7.26, 0.4, 9.08], [2.73, 1.39, 2.96], [0.08, 8.42, 5.12], [5.21, 0.4, 1.74], [4.78, 0.91, 9.71], [9.96, 0.38, 9.47], [5.0, 3.14, 3.14], [2.81, 2.72, 7.39], [7.75, 7.68, 9.55], [5.44, 6.15, 9.19], [1.99, 4.25, 5.27], [7.63, 4.93, 9.88], [2.83, 7.24, 5.25], [5.84, 3.3, 0.6], [8.63, 10.19, 4.53], [3.85, 7.24, 7.56], [2.58, 6.93, 9.84], [4.9, 0.36, 4.38], [7.31, 1.83, 4.06], [1.89, 5.49, 7.96], [4.16, 8.02, 3.15], [0.64, 8.55, 9.95], [1.73, 1.13, 5.62], [5.25, 8.68, 0.16], [1.71, 7.73, 1.82], [5.74, 9.0, 8.17], [3.64, 4.26, 9.72]]}}, "density": {"method": "The volume that VASP's r²SCAN+rVV10 gave after the learned potential's quench.", "known_error": "It was 4% from the measured density (root mean square) in 45 oxide glasses and dense films.", "g_per_cm3": 3.88}, "thermal_conductivity": {"method": "Calculated by the harmonic theory of Allen and Feldman, in r²SCAN+rVV10 without spin, by our plane-wave PAW DFT code. That relaxed the cell's atoms again at its volume, to 0.003 eV/Å, and found its force constants by perturbation theory, at 500 eV and Γ. They were interpolated to 4×4×4 wavevectors, with the long-ranged forces of the Born charges. A mode's diffusivity sums its couplings to the others by the heat flux, and we gave that sum's delta function a Gaussian's standard deviation of 1.3 meV, which is four spacings of the lower half of the modes. The modes have Bose–Einstein statistics, and the structure is frozen at every temperature. Anharmonicity, the long free paths of sound waves, any electrons' heat and a film's interfaces are left out.", "known_error": "It usually reads low, and it failed its check on films. For about 55 bulk oxide glasses at room temperature, it gave a median 0.8 of the measured value, and 0.65 to 1.1 for eight in ten. About a quarter of those were measured as diffusivities, which we multiplied by our own heat capacities. For 19 oxide and nitride films the median was 0.8 too, but that range was 0.5 to 1.6, and it predicted the changes between one laboratory's films no better than assuming none. In–Zn and In–Ga–Zn oxides read 0.45 to 0.75, and no oxide of Hf or Zr could be checked. Other temperatures are nearly unchecked, and the cold values can be much lower still, as Si₃N₄'s was at 100 K.", "at_300_k_w_per_m_k": 0.913, "along_x_y_and_z_at_300_k_w_per_m_k": [0.801, 1.02, 0.917], "by_temperature_w_per_m_k": {"100 K": 0.447, "150 K": 0.629, "200 K": 0.757, "250 K": 0.847, "300 K": 0.913, "400 K": 0.998, "500 K": 1.05, "600 K": 1.08}}, "dielectric_response": {"method": "Perturbation theory in r²SCAN+rVV10 by our DFT code, on a shifted 2×2×2 mesh, with the ions' part from the harmonic modes at Γ. One soft mode can dominate that part in a cell.", "known_error": "These weren't themselves checked against measurements. In 356 oxide cells both constants were a median 2% above those of a method in VASP, whose static constant erred by about 25% against measured oxides. That one was 1.6 to 1.8 times too high for five of nine films with much La or Zr, and only 0.4 to 0.6 of the four highest measured constants, those of Nb₂O₅, SrTa₂O₆, LaLuO₃ and a bismuth borate.", "electronic_dielectric_constant": 2.97, "static_dielectric_constant": 8.36, "mean_born_charges_e": {"Al": 2.88, "Ge": 3.38, "O": -1.79}}, "run_times": ["r²SCAN+rVV10 relaxation, perturbation theory with a field and Allen–Feldman sums in our DFT code (99 atoms): 497 s on 16 vCPUs (AMD EPYC)."]}